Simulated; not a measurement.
{"material": "amorphous SiO₂/largely crystalline HfO₂ with an oxide layer of 50% Ce and 50% Sn", "family": "dipole layers between amorphous silica and largely crystalline hafnia", "design": {"dopant": "Sn", "codopant": "Ce", "share": 50}, "added_cations_1e14_per_cm2": {"Ce": 3.63, "Sn": 3.63}, "method": "Learned potentials made this structure. NEP89 quenched the two films, and PET-MAD relaxed them, and then, with every mass set to 25 u, melted the middle of the stack at 5000 K, held it at 3200 K for 4.5 ps, cooled it to 1400 K in 9 ps and then to 100 K, and relaxed it. r²SCAN at 500 eV (PAW, Γ point, dipole correction) then relaxed it for up to 12 steps, towards 0.12 eV/Å. Atoms tagged 0 stayed where the potentials put them, and those tagged 2 moved as one body. The undoped stacks' and crystalline oxides' values were calculated beforehand in the DFT code, with the same PAW files. A threshold shift is the vacuum step of a blank, which is the same stack with a layer of HfO₂, less this stack's.", "check_against_measurements": "This method missed its check: for six elements, differences between mean shifts were 0.32 V off, where 0.25 was allowed and predicting no change gives 0.44. That supports a large change's direction, and not its size. The other quantities are unchecked. No measured shift was compared for Ce. No measured shift was compared for Sn.", "limits": "There is no silicon channel, gate metal or fixed charge, and the layer was put at the interface by hand. The potentials have no explicit long-range electrostatics. PET-MAD's energies favour large dipoles more than r²SCAN's do, so it probably exaggerates differences between layers. The slab's free faces can set its gap. The melt's height is fixed by an assumed volume for each oxide, which the added thickness mostly repeats.", "note": "This is one small glass. Its step scatters from glass to glass by 0.6 to 1.2 V, depending on the layer, so only the mean of many is a prediction. A state's shares are as the DFT code divides it among the atoms, and another division would give other shares.", "zero_of_the_shifts": "The blank only adds HfO₂ to HfO₂, which should shift nothing, yet its vacuum step lies 0.26 ± 0.05 V from that of the stack with no layer, for an unknown cause. So the zero of these shifts is unsure by about that much, and those from the blank were mostly more negative than the measured ones.", "threshold_shift_of_all_cells_V": {"mean": -0.331, "standard_error": 0.055, "cells": 119, "mean_from_the_stack_with_no_layer": -0.073}, "r2SCAN": {"vacuum_step_hafnia_less_silica_eV": -1.73, "slab_gap_eV": 1.592, "highest_filled_state_shares": {"O": 0.94, "Si": 0.0, "Hf": 0.05, "Sn": 0.0, "Ce": 0.01}, "lowest_empty_state_shares": {"O": 0.05, "Si": 0.0, "Hf": 0.0, "Sn": 0.0, "Ce": 0.95}, "threshold_shift_V": 0.05, "largest_force_left_eV_per_angstrom": 0.105, "dopants": {"Ce": {"effective_coordination_number": 5.36, "oxygen_bond_angstrom": 2.253, "share_of_its_oxygens_on_Si": 0.27, "share_of_its_oxygens_on_Hf": 0.59}, "Sn": {"effective_coordination_number": 4.84, "oxygen_bond_angstrom": 2.024, "share_of_its_oxygens_on_Si": 0.24, "share_of_its_oxygens_on_Hf": 0.53}}, "Si_O_Si_bridges": 43, "oxygens_on_one_Si": 10, "O_O_bonds": 0}, "structure_from_the_learned_potentials": {"cell_angstrom": [10.5, 10.5, 30.0], "elements": "O O Si O O Si O Si Si O O O Si O O O O O O O O O O Si O O O O O Si Si O Si Si O O O O Si O O O O Si Si O Si Si Si O O Si Si O Si O O O Si O O O Si O Si O O Si O O O Si O O Hf O O O Hf O Hf O O O O O O Hf O O Hf O O O O O Hf O Hf O Hf O Hf O Hf Hf O Hf Hf Hf O Hf O O Hf O O Hf O Hf O Hf O O O O O O O O Hf Hf O Hf O O O O Hf O Hf O O O O Sn O O Ce O O Sn Ce O Ce O O Sn O O O O O O O Sn Ce O", "tags": "101110010000011110111100011001100101111000100010100000101101001000011010121221211211122112111121122211222212222121212122112212211112111222211212111111111111111111111111", "positions_angstrom": [[6.515, 7.486, 11.521], [4.267, 9.809, 9.047], [4.896, 0.814, 11.478], [10.021, 2.81, 13.845], [4.721, 1.547, 12.9], [1.011, 0.326, 7.0], [6.202, 9.382, 7.127], [9.127, 9.504, 12.965], [4.406, 6.244, 7.469], [1.91, 1.123, 5.899], [3.037, 5.492, 7.86], [6.726, 3.792, 5.439], [10.164, 8.204, 6.887], [1.184, 6.524, 10.19], [0.144, 1.287, 11.672], [2.196, 0.505, 13.136], [8.277, 2.632, 11.894], [7.624, 4.59, 7.857], [1.841, 9.859, 10.707], [7.649, 5.672, 14.145], [4.963, 9.673, 11.766], [3.611, 1.132, 10.48], [8.337, 10.475, 8.118], [10.288, 6.881, 9.429], [7.386, 8.302, 9.166], [1.914, 4.069, 9.635], [8.299, 9.318, 11.558], [5.408, 3.419, 7.721], [9.9, 5.67, 8.423], [1.146, 0.017, 12.023], [5.416, 8.278, 12.44], [10.489, 1.35, 7.706], [3.357, 1.663, 6.425], [2.196, 5.329, 10.636], [8.288, 2.269, 6.786], [2.209, 5.202, 12.301], [3.841, 5.612, 10.701], [3.49, 1.846, 17.426], [7.828, 8.024, 10.696], [9.252, 4.658, 5.935], [2.946, 2.609, 7.706], [0.332, 9.541, 6.274], [2.213, 6.199, 15.262], [2.288, 4.052, 8.035], [7.985, 3.82, 6.467], [8.599, 2.178, 9.421], [7.424, 2.418, 10.544], [4.647, 9.438, 7.506], [2.86, 10.449, 9.589], [0.233, 6.815, 6.252], [1.908, 10.267, 8.224], [6.268, 4.406, 8.71], [8.918, 1.454, 8.024], [4.84, 5.424, 6.103], [2.095, 2.678, 17.255], [10.433, 8.205, 8.502], [0.206, 9.343, 12.627], [6.593, 3.775, 10.149], [7.622, 9.087, 7.781], [9.108, 7.026, 10.549], [4.16, 0.255, 6.653], [5.475, 5.844, 8.677], [9.475, 1.866, 12.662], [4.175, 7.852, 7.259], [10.364, 5.351, 6.891], [8.543, 8.26, 6.728], [1.026, 4.237, 7.034], [3.835, 5.617, 12.359], [4.73, 4.708, 13.332], [4.233, 2.712, 5.509], [6.302, 1.256, 10.735], [5.255, 3.833, 6.124], [0.277, 7.858, 20.95], [6.627, 0.834, 24.5], [7.157, 2.778, 20.37], [6.63, 4.334, 24.51], [1.376, 0.832, 24.501], [5.385, 0.828, 20.923], [2.671, 9.575, 24.132], [0.393, 7.791, 16.792], [6.82, 5.887, 20.416], [9.397, 2.582, 22.741], [2.676, 9.636, 15.564], [2.565, 9.955, 18.6], [0.381, 6.177, 18.752], [9.068, 7.834, 24.553], [6.675, 6.081, 22.549], [6.271, 2.001, 16.717], [5.571, 4.271, 20.837], [6.672, 9.584, 22.543], [1.516, 6.285, 20.476], [0.146, 0.788, 20.77], [8.078, 1.338, 17.339], [5.791, 7.806, 20.854], [6.676, 2.59, 22.547], [5.895, 8.534, 13.98], [9.321, 4.6, 19.148], [1.424, 6.078, 22.549], [2.674, 2.578, 24.134], [6.628, 7.835, 24.502], [6.612, 9.746, 20.404], [5.289, 0.701, 15.658], [7.923, 9.581, 24.127], [4.144, 9.577, 22.741], [0.01, 0.832, 23.027], [7.924, 2.58, 24.131], [7.273, 4.299, 18.8], [7.924, 6.081, 24.134], [2.672, 6.076, 24.136], [0.009, 7.831, 23.028], [3.817, 7.828, 24.559], [4.029, 0.922, 19.28], [3.822, 4.326, 24.561], [3.334, 7.558, 17.394], [5.258, 7.828, 23.031], [2.786, 8.034, 20.541], [4.146, 6.078, 22.748], [9.278, 0.642, 18.881], [1.375, 7.828, 24.504], [0.012, 4.331, 23.031], [3.209, 5.8, 19.576], [1.448, 9.592, 20.41], [9.068, 0.828, 24.552], [9.395, 9.582, 22.735], [5.586, 6.283, 18.801], [3.816, 0.823, 24.554], [1.426, 2.588, 22.548], [8.251, 4.416, 21.018], [0.543, 4.368, 20.707], [2.658, 0.739, 20.754], [4.225, 7.737, 19.148], [5.263, 4.33, 23.035], [9.183, 2.637, 19.406], [1.444, 2.447, 20.421], [8.863, 0.552, 13.456], [4.148, 2.581, 22.747], [1.422, 9.579, 22.545], [9.071, 4.329, 24.555], [5.257, 0.828, 23.029], [8.507, 6.557, 19.539], [9.262, 7.868, 18.241], [1.379, 4.331, 24.509], [1.558, 2.358, 15.768], [9.396, 6.081, 22.745], [5.148, 9.629, 18.993], [6.14, 4.614, 14.813], [0.095, 9.44, 18.83], [8.772, 8.48, 14.113], [4.534, 4.322, 18.589], [5.564, 6.464, 15.643], [1.042, 2.205, 18.423], [7.352, 7.44, 14.964], [3.735, 7.607, 15.314], [5.151, 3.718, 16.325], [3.493, 1.154, 14.645], [3.29, 2.939, 19.815], [4.131, 7.232, 12.738], [1.325, 9.589, 17.03], [10.33, 0.392, 16.781], [7.42, 3.018, 15.347], [2.392, 4.291, 17.434], [7.886, 0.849, 20.434], [8.09, 9.354, 19.017], [10.019, 4.458, 17.017], [5.745, 2.184, 18.746], [1.086, 5.793, 16.827], [9.63, 2.388, 15.836], [8.066, 7.584, 16.775]]}, "structure_after_r2SCAN": {"cell_angstrom": [10.5, 10.5, 30.0], "elements": "O O Si O O Si O Si Si O O O Si O O O O O O O O O O Si O O O O O Si Si O Si Si O O O O Si O O O O Si Si O Si Si Si O O Si Si O Si O O O Si O O O Si O Si O O Si O O O Si O O Hf O O O Hf O Hf O O O O O O Hf O O Hf O O O O O Hf O Hf O Hf O Hf O Hf Hf O Hf Hf Hf O Hf O O Hf O O Hf O Hf O Hf O O O O O O O O Hf Hf O Hf O O O O Hf O Hf O O O O Sn O O Ce O O Sn Ce O Ce O O Sn O O O O O O O Sn Ce O", "tags": "101110010000011110111100011001100101111000100010100000101101001000011010121221211211122112111121122211222212222121212122112212211112111222211212111111111111111111111111", "positions_angstrom": [[6.536, 7.558, 11.521], [4.267, 9.809, 9.047], [4.87, 0.858, 11.394], [10.067, 2.886, 13.654], [4.726, 1.631, 12.796], [1.011, 0.326, 7.0], [6.202, 9.382, 7.127], [9.156, 9.537, 12.936], [4.406, 6.244, 7.469], [1.91, 1.123, 5.899], [3.037, 5.492, 7.86], [6.726, 3.792, 5.439], [10.164, 8.204, 6.887], [1.182, 6.534, 10.183], [0.115, 1.245, 11.557], [2.197, 0.58, 13.044], [8.218, 2.586, 11.866], [7.624, 4.59, 7.857], [1.869, 9.824, 10.692], [7.653, 5.78, 14.072], [4.905, 9.725, 11.711], [3.573, 1.174, 10.413], [8.337, 10.475, 8.118], [10.288, 6.881, 9.429], [7.386, 8.302, 9.166], [1.903, 4.062, 9.63], [8.351, 9.374, 11.513], [5.408, 3.419, 7.721], [9.9, 5.67, 8.423], [1.148, 0.021, 11.969], [5.4, 8.348, 12.378], [10.489, 1.35, 7.706], [3.357, 1.663, 6.425], [2.19, 5.337, 10.6], [8.288, 2.269, 6.786], [2.25, 5.186, 12.257], [3.821, 5.678, 10.612], [3.393, 1.943, 17.224], [7.857, 8.063, 10.688], [9.252, 4.658, 5.935], [2.946, 2.609, 7.706], [0.332, 9.541, 6.274], [2.134, 6.285, 15.052], [2.288, 4.052, 8.035], [7.985, 3.82, 6.467], [8.599, 2.178, 9.421], [7.395, 2.408, 10.502], [4.647, 9.438, 7.506], [2.858, 10.444, 9.569], [0.233, 6.815, 6.252], [1.908, 10.267, 8.224], [6.268, 4.406, 8.71], [8.918, 1.454, 8.024], [4.84, 5.424, 6.103], [2.033, 2.826, 17.078], [10.433, 8.205, 8.502], [0.24, 9.354, 12.633], [6.58, 3.781, 10.149], [7.622, 9.087, 7.781], [9.116, 7.041, 10.555], [4.16, 0.255, 6.653], [5.475, 5.844, 8.677], [9.483, 1.87, 12.558], [4.175, 7.852, 7.259], [10.364, 5.351, 6.891], [8.543, 8.26, 6.728], [1.026, 4.237, 7.034], [3.853, 5.659, 12.259], [4.8, 4.746, 13.167], [4.233, 2.712, 5.509], [6.272, 1.242, 10.624], [5.255, 3.833, 6.124], [0.193, 8.007, 20.714], [6.548, 0.982, 24.283], [7.078, 2.915, 20.173], [6.551, 4.481, 24.293], [1.297, 0.98, 24.284], [5.317, 0.966, 20.705], [2.592, 9.722, 23.915], [0.342, 7.918, 16.605], [6.749, 6.034, 20.209], [9.318, 2.73, 22.524], [2.7, 9.754, 15.422], [2.544, 10.035, 18.406], [0.329, 6.315, 18.549], [8.989, 7.982, 24.336], [6.596, 6.228, 22.332], [6.289, 2.094, 16.556], [5.488, 4.419, 20.616], [6.593, 9.732, 22.326], [1.453, 6.425, 20.273], [0.082, 0.936, 20.558], [8.083, 1.429, 17.142], [5.704, 7.948, 20.642], [6.597, 2.738, 22.33], [5.842, 8.642, 13.92], [9.247, 4.728, 18.953], [1.345, 6.226, 22.332], [2.595, 2.726, 23.918], [6.549, 7.983, 24.285], [6.554, 9.881, 20.199], [5.267, 0.804, 15.55], [7.844, 9.728, 23.91], [4.065, 9.724, 22.524], [-0.069, 0.98, 22.81], [7.845, 2.728, 23.914], [7.189, 4.443, 18.589], [7.845, 6.229, 23.917], [2.593, 6.224, 23.919], [-0.07, 7.979, 22.811], [3.738, 7.976, 24.342], [3.971, 1.042, 19.067], [3.743, 4.474, 24.344], [3.225, 7.608, 17.222], [5.179, 7.976, 22.814], [2.713, 8.171, 20.357], [4.067, 6.226, 22.531], [9.221, 0.78, 18.726], [1.296, 7.976, 24.287], [-0.066, 4.479, 22.814], [3.162, 5.934, 19.417], [1.388, 9.732, 20.209], [8.989, 0.976, 24.335], [9.316, 9.73, 22.518], [5.516, 6.439, 18.588], [3.737, 0.971, 24.337], [1.347, 2.736, 22.33], [8.164, 4.55, 20.814], [0.466, 4.508, 20.496], [2.597, 0.881, 20.534], [4.146, 7.885, 18.963], [5.184, 4.478, 22.818], [9.091, 2.775, 19.192], [1.394, 2.592, 20.22], [8.927, 0.588, 13.441], [4.069, 2.728, 22.53], [1.343, 9.727, 22.328], [8.993, 4.477, 24.338], [5.179, 0.976, 22.812], [8.452, 6.672, 19.354], [9.24, 7.999, 18.097], [1.3, 4.478, 24.292], [1.524, 2.538, 15.576], [9.317, 6.229, 22.528], [5.112, 9.758, 18.775], [6.144, 4.695, 14.673], [0.064, 9.605, 18.608], [8.749, 8.509, 14.055], [4.496, 4.478, 18.373], [5.501, 6.519, 15.506], [0.952, 2.358, 18.221], [7.283, 7.53, 14.884], [3.671, 7.691, 15.146], [5.106, 3.763, 16.123], [3.472, 1.332, 14.54], [3.218, 3.07, 19.576], [4.131, 7.274, 12.651], [1.301, 9.697, 16.831], [10.357, 0.52, 16.519], [7.418, 3.117, 15.171], [2.347, 4.435, 17.247], [7.813, 0.992, 20.235], [8.073, 9.476, 18.882], [9.979, 4.579, 16.829], [5.684, 2.312, 18.537], [1.027, 5.922, 16.63], [9.643, 2.496, 15.656], [7.982, 7.714, 16.686]]}, "run_times": ["melt and quench of 2 cells with the learned potential PET-MAD, 64 runs (168 atoms): 2,200 to 5,643 s each on 4 vCPUs (AMD EPYC, Intel Xeon).", "r²SCAN relaxation, 127 runs (168 atoms): 482 to 7,716 s each on 16 vCPUs (AMD EPYC, Intel Xeon).", "HSE06 single point, 4 runs (168 atoms): 494 to 1,278 s each on 16 vCPUs (AMD EPYC, Intel Xeon)."]}